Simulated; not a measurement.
{"formula": "AcSF", "space_group": "P4/nmm", "property": "point defect", "of": {"defect": "Ce on Ac's site"}, "method": {"name": "r²SCAN supercell at one k-point, searched from several starting structures in PBEsol, relaxed in VASP, given its energies by single points in our DFT code, corrected for its size, and set against HSE06's band edges", "program": "VASP 6.6.1 for the supercells' structures, with our DFT code for their energies, our DFT code for the band edges and the permittivity, and pydefect 0.10.1 for the correction", "known_error": "Levels of a 4f shell weren't checked against measurement, but in r²SCAN Eu's lay 1.1 and 2.9 eV nearer the valence band, in two crystals, than an empirical model of spectra puts them; formation energies were 0.5 eV off for Schottky and Frenkel pairs, nearly all in halides, and a like calculation of neutral oxygen vacancies was 0.8 eV off. All those tests but the oxygen vacancies' had VASP's energies for the supercells, and not our DFT code's. The cells weren't relaxed again in our DFT code, which would usually change the energies only slightly. A capture's relaxation and emission peak are more sensitive to that."}, "notes": ["Charges from +1 to −1 were calculated, in a supercell of 48 atoms whose images lie 11.0 Å apart. There, at one mean-value k-point, away from Γ, VASP relaxed eleven defect structures with PBEsol, and then, with r²SCAN, the best at each charge that the defect held. A relaxation stops, often at its first step in the second functional, once it is predicted to gain under 4 meV more in the first or 8 meV in the second, and that gain is counted. One that runs out of steps may have up to 50 meV left. The size correction (after Kumagai and Oba) uses a static permittivity of 15.4 to 15.9 by axis.", "Where Ce has a partly filled d or f shell, its levels are less sure, since r²SCAN misplaces such a shell. Spin–orbit coupling is left out, though it is strong in the f shell of Ce.", "The remaining notes are on the crystal's structure and ground state.", "The gap in r²SCAN is typically 20 to 30% too narrow, by our tests."], "caution": "Some of these results are doubtful; see the notes after them.", "values": {"host_band_gap_eV": 2.92, "stable_charges": [1, 0], "transition_levels": [{"charges": "+1/0", "above_valence_band_eV": 0.92, "below_conduction_band_eV": 2.0}], "formation_energy_with_fermi_level_at_valence_band_top_eV": {"+1": -0.77, "0": 0.15, "-1": 3.58}, "formation_energy_with_fermi_level_in_mid_gap_eV": 0.15, "growth_for_these_energies": {"favours_the_defect": "most", "chemical_potentials_from_elements_at_0_K_eV": {"Ce": -1.78, "Ac": -2.25}, "in_equilibrium_with": ["solid CeSF from the Materials Project"]}, "unpaired_electrons": {"+1": 0, "0": 1}, "capture_of_a_carrier": {"charge_before": 1, "captures": "electron", "zero_phonon_line_eV": 2.0, "relaxation_energy_eV": 0.56, "mean_phonon_energy_meV": 32, "huang_rhys_factor": null, "classical_barrier_to_nonradiative_capture_eV": null, "emission_peak_if_radiative_eV": 1.43, "emission_width_at_300_K_eV": 0.43}}, "structure": {"origin_choice": 2, "cell": {"a": 4.218, "c": 7.1}, "sites": [["Ac", "2c", 0.25, 0.25, 0.2299], ["S", "2c", 0.25, 0.25, 0.6566], ["F", "2a", 0.75, 0.25, 0]], "relaxed_in": "r²SCAN", "starting_structure": "a guess, made by putting other elements into another crystal's structure, and relaxing or resizing it with learned potentials"}, "ground_state": {"method": "r²SCAN", "program": "our DFT code", "energy_above_hull_meV_per_atom": 0, "magnetic_order": "none"}, "notes_on_the_results": {"notes": ["Aligned by the mean electrostatic potential, HSE06's valence-band top lies 0.46 eV below r²SCAN's, and its conduction-band bottom 0.05 eV above r²SCAN's, whose gap is 2.41 eV with the supercell's settings. These values leave out spin–orbit coupling, which narrows the ground state's gap by 0.07 eV. Unless it is said below, a deep level stays put while those edges move, so its depth changes by that edge's shift.", "The formation energies and levels are from single points in our DFT code with r²SCAN, at the same k-point, on the structures that VASP relaxed: the perfect cell's and the defect's at charges of +1, 0 and −1. The elements' energies are our DFT code's too, as the chemical potentials are. The structures, the spins, the orbitals that decide which states count and the relaxation that follows a capture are VASP's. So are r²SCAN's own gap and band edges above.", "At a charge of +1, it has 4 F at 2.71 Å and 5 S at 2.77 to 2.88 Å, where Ac had 4 F at 2.67 Å and 5 S at 3.03 to 3.09 Å. At a charge of 0, with one unpaired electron and 97% of the atoms' spin on one Ce, it has 4 F at 2.66 Å and 5 S at 2.93 to 3.03 Å, where Ac had 4 F at 2.67 Å and 5 S at 3.03 to 3.09 Å.", "At a charge of +1 the defect can capture an electron from the conduction-band bottom, which frees 2.00 eV. The atoms then move, by 2.3 amu^½ Å in mass-weighted distance, and give 0.56 eV to phonons, so the emission peaks at 1.43 eV. Of that relaxation, 0.25 eV is the correction for the cell's size, mostly for the ions' polarisation beyond it. The motion and its forces are only those within the cell. By the forces that set off that motion, the phonons' mean energy is 32 meV. That makes the band 0.32 eV wide at half its height in the cold, and 0.43 eV at 300 K. The classical barrier to capture and the Huang–Rhys factor are too sensitive to the small forces that were left on the initial structure to be given. Any error in HSE06's gap passes into these energies. Stiff modes rule the phonons' mean energy, so a Huang–Rhys factor made from it would be a lower bound. This isn't the light of a transition within Ce's own d or f shells, which wasn't calculated. In our tests in GaN, this method's emission peaks were 0.15 to 0.9 eV too low.", "F₂ is taken as no richer than at 1000 K and 1 bar, and all else is at 0 K. With the Fermi level less than 0.77 eV above the valence-band top its energy is below zero, so it would form until it had pushed the Fermi level back.", "At a charge of −1, where it isn't stable, the last carriers may be the band's own, which only so small a cell holds near the defect. Only the nearest neighbours are listed, so longer bonds may be left out. HSE06 often makes so wide a gap too narrow, by a few tenths of an eV or, in the widest, by over 2 eV, so levels may lie further from one edge or both than is given, and one just inside the true gap may be missed. The edges' error also passes into the formation energies of charged states, and of those with a shallow or localised carrier."]}, "run_times": {"this_property": ["Our DFT code, r²SCAN single point, 4 runs: from 4 s (6 atoms, 64 k-points) to 4.7 min (48 atoms, 1 k-point, spin-polarised) on 4 vCPUs (Intel Xeon), summing to 8.1 min.", "Our DFT code, r²SCAN single point (48 atoms, 1 k-point, spin-polarised, charged cell): 5.9 min on 16 vCPUs (Intel Xeon).", "Our DFT code, HSE06 single point with band energies (6 atoms, 64 k-points, bands at 1 k-point): 24 s on 16 vCPUs (AMD EPYC).", "Our DFT code, r²SCAN single point with band energies (6 atoms, 144 k-points, bands at 4 k-points): 7 s on 4 vCPUs (Intel Xeon).", "Our DFT code, r²SCAN DFPT Γ-point phonons, permittivity and Born charges with their ground state (6 atoms, 128 k-points, 128-point k-mesh for the field's response in a reduced basis, 864-point k-mesh for the sum of the electric susceptibility): 65 s on 16 vCPUs (Intel Xeon).", "pydefect, finite-size charge corrections, 12 runs: 2 to 4 s each on 4 vCPUs, summing to 31 s.", "Our DFT code, r²SCAN single point, with its SCF unconverged (48 atoms, 1 k-point, spin-polarised, charged cell): 25 min on 4 vCPUs (Intel Xeon).", "Its runs, timed or not, include those on the perfect crystal, and any on an element, but not those behind its hull of competing phases."]}}